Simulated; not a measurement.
{"formula": "NaTl3Be2Cl8", "space_group": "P-3m1", "property": "relaxed structure and formation energy", "method": {"name": "r²SCAN+rVV10", "program": "our DFT code"}, "notes": ["A learned potential took the relaxation's first steps, and DFT finished it. No distortion of lower symmetry was looked for, except any that an order of spins or orbitals brings, so the crystal may be unstable against one.", "The values with spin–orbit coupling rest on a further run, with no atom moved. All the others leave it out. In our tests on six compounds, our DFT code and VASP differed by 0.01 eV per atom on average in the coupling's effect on the formation energy.", "The hull is built from a list of measured and predicted phases of these elements, in the same method. Most of those were relaxed by a learned potential and then loosely by DFT, which in a few left the potential's cell as it was.", "Without spin–orbit coupling, which lowers free atoms of Tl, Pb, Bi and Po, the cohesive energy is too high.", "A label such as Tl1 counts that element's sites, in the structure's order.", "The formation energy is relative to bcc Na, hcp Tl, hcp Be and Cl₂ molecules.", "Our list of phases has no other structure of this formula, so none was compared.", "Without spin–orbit coupling, the gap in r²SCAN+rVV10 of a halide of Tl or Pb is typically about 10% too narrow.", "With spin–orbit coupling a gap in r²SCAN+rVV10 is usually too narrow, so it needn't be nearer the real one than the gap without."], "values": {"formation_energy_eV_per_atom": -1.58, "energy_above_hull_meV_per_atom": 21, "cohesive_energy_eV_per_atom": 3.47, "band_gap_eV": 4.7, "gap_is_direct": true, "least_direct_gap_eV": 4.7, "density_g_per_cm3": 4.47, "volume_Å3_per_atom": 24.9, "magnetic_order": "none", "formation_energy_with_spin_orbit_eV_per_atom": -1.538, "band_gap_with_spin_orbit_eV": 4.37, "least_direct_gap_with_spin_orbit_eV": 4.37, "dimensions_of_bonding": 3, "is_polar": false, "nearest_neighbours_Å": {"Be–Cl": 1.97, "Na–Cl": 2.68, "Tl–Cl": 2.99}, "neighbours": {"Na": "6 Cl at 2.68 Å [NaCl₆ octahedron, angles 83 to 97°]", "Tl1": "12 Cl (6 at 3.31 and 6 at 3.93 Å)", "Tl2": "10 Cl (1 at 2.99, 6 at 3.44 and 3 at 3.51 Å)", "Be": "4 Cl (1 at 1.97 and 3 at 2.04 Å) [BeCl₄ tetrahedron]", "Cl1": "1 Be at 1.97 Å and 4 Tl (1 at 2.99 and 3 at 3.93 Å)", "Cl2": "1 Be at 2.04 Å, 1 Na at 2.68 Å and 4 Tl (1 at 3.31, 2 at 3.44 and 1 at 3.51 Å)"}, "shortest_distances_of_other_pairs_Å": {"Tl–Be": 3.73}, "lowest_mixture_of_other_formulas": [{"formula": "Tl2BeCl4", "space_group": "P2_1/m", "share_of_atoms": 0.75, "formation_energy_eV_per_atom": -1.476, "structure_is_from": "Alexandria"}, {"formula": "Na2BeCl4", "space_group": "Pnma", "share_of_atoms": 0.25, "formation_energy_eV_per_atom": -1.972, "structure_is_from": "the Materials Project"}], "energy_above_that_mixture_meV_per_atom": 21}, "structure": {"cell": {"a": 6.802, "c": 8.699}, "sites": [["Na", "1a", 0, 0, 0], ["Tl", "1b", 0, 0, 0.5], ["Tl", "2d", "1/3", "2/3", 0.1406], ["Be", "2d", "1/3", "2/3", 0.7119], ["Cl", "2d", "1/3", "2/3", 0.4849], ["Cl", "6i", 0.1733, 0.8267, 0.8001]], "relaxed_in": "r²SCAN+rVV10", "before_relaxation": {"source": "a calculated one, made by putting other elements into a structure from the Materials Project or the Crystallography Open Database and relaxing it with the learned potential PET-OMat", "space_group": "P-3m1", "cell": {"a": 6.996, "c": 8.998}, "sites": [["Na", "1a", 0, 0, 0], ["Tl", "1b", 0, 0, 0.5], ["Tl", "2d", "1/3", "2/3", 0.1617], ["Be", "2d", "1/3", "2/3", 0.72], ["Cl", "2d", "1/3", "2/3", 0.4989], ["Cl", "6i", 0.1758, 0.8242, 0.8024]]}}, "notes_on_the_results": {"notes": ["Through its 6 Cl, Na shares faces with 8 Tl, and corners with 6 Be. Through its 12 Cl, Tl1 shares faces with 2 Na and 6 Tl, edges with 6 Tl and 6 Be, and corners with 6 Tl. Through its 10 Cl, Tl2 shares faces with 3 Na, 6 Tl and 1 Be, edges with 3 Be, and corners with 9 Tl and 1 Be. Through its 4 Cl, Be shares a face with 1 Tl, edges with 6 Tl, and corners with 3 Na and 1 Tl.", "No moments survive from a start with parallel spins.", "The band gap is direct, at L."], "on_the_method": {"known_error": "On compounds with a large volume per atom in our tests, it missed measured formation enthalpies by 0.06 eV per atom and volumes by 1.7% on average. Its competing phases and elements may have used any of our builds. Put on one zero, their energies agreed within 0.13 meV per atom in nine of ten, but about one magnetic run in fifty ended in another state."}}, "run_times": {"relaxation_and_ground_state": ["The learned potential PET-MAD, first guess at the structure, which DFT may not use (14 atoms): 12 s on 4 vCPUs (AMD EPYC).", "Our DFT code, r²SCAN+rVV10 single point, 2 runs (14 atoms): 8 s (18 k-points) and 15 s (36 k-points, spin-polarised) on 4 vCPUs (Intel Xeon).", "Our DFT code, r²SCAN+rVV10 relaxation, 2 runs (14 atoms): 4 s (144 k-points, 2 steps) and 6 s (36 k-points, 7 steps) on 16 vCPUs (AMD EPYC).", "Our DFT code, r²SCAN+rVV10 single point with band energies, 2 runs (14 atoms, 36 k-points): 10 s (bands at 5 k-points) and 17 s (bands at 24 k-points) on 4 vCPUs (Intel Xeon).", "Our DFT code, r²SCAN+rVV10+SOC single point with band energies, 2 runs (14 atoms, 18 k-points): 5 s (with a search for the band edges over many further k-points) and 7 s (bands at 8 k-points) on 16 vCPUs (AMD EPYC).", "Together these used 10 vCPU-minutes."]}}